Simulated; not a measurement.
{"formula": "TbBi2O4Br", "space_group": "P4/mmm", "property": "point defect", "of": {"defect": "O on Br's site"}, "method": {"name": "r²SCAN supercell at one k-point, searched from several starting structures in PBEsol, relaxed in VASP, given its energies by single points in our DFT code, corrected for its size, and set against HSE06's band edges", "program": "VASP 6.6.1 for the supercells' structures, with our DFT code for their energies, our DFT code for the band edges and the permittivity, and pydefect 0.10.1 for the correction", "known_error": "This sort of defect wasn't checked systematically, but donors' levels deeper than 0.1 eV were 0.4 eV from measured ones on average, and anion vacancies' 0.6 eV; formation energies were 0.5 eV off for Schottky and Frenkel pairs, nearly all in halides, and a like calculation of neutral oxygen vacancies was 0.8 eV off. All those tests but the oxygen vacancies' had VASP's energies for the supercells, and not our DFT code's. The cells weren't relaxed again in our DFT code, which would usually change the energies only slightly."}, "notes": ["Charges from +1 to −1 were calculated, in a supercell of 64 atoms whose images lie 11.0 Å apart. There, at one mean-value k-point, away from Γ, VASP relaxed eleven defect structures with PBEsol, and then, with r²SCAN, the best at each charge that the defect held. A relaxation stops, often at its first step in the second functional, once it is predicted to gain under 4 meV more in the first or 8 meV in the second, and that gain is counted. One that runs out of steps may have up to 50 meV left. The size correction (after Kumagai and Oba) uses a static permittivity of 16 to 28 by axis.", "The competing phases have Tb only as trivalent, so a real phase with another valence could raise the defect's least cost.", "A real Tb ion may take a hole itself, and turn tetravalent, so a state or level that has holes on other atoms may not be real.", "Br₂ and O₂ are taken as no richer than at 1000 K and 1 bar, and all else is at 0 K.", "The remaining notes are on the crystal's structure and ground state.", "Tb is calculated as trivalent, with its 4f electrons held in the core, so their moment and levels are left out. Its PAW file is pslibrary's, regenerated with an added f projector that was set by agreement with VASP.", "Tb's filled 4f level can really lie above the anions' bands, and narrow the gap greatly.", "The gap in r²SCAN is typically 20 to 30% too narrow, by our tests.", "With spin–orbit coupling a gap in r²SCAN is usually too narrow, so it needn't be nearer the real one than the gap without.", "The ground state's values with spin–orbit coupling are our DFT code's without it, plus the changes that VASP finds in r²SCAN, since our DFT code can't add it with our PAW files that hold 4f electrons in the core."], "caution": "Some of these results are doubtful; see the notes after them.", "values": {"host_band_gap_eV": 2.27, "stable_charges": [1, -1], "further_charges_may_be_stable": true, "transition_levels": [{"charges": "+1/-1", "above_valence_band_eV": null, "below_conduction_band_eV": null}], "formation_energy_with_fermi_level_at_valence_band_top_eV": {"+1": null, "-1": 2.54}, "formation_energy_with_fermi_level_in_mid_gap_eV": null, "growth_for_these_energies": {"favours_the_defect": "most", "chemical_potentials_from_elements_at_0_K_eV": {"O": -1.1, "Br": -1.67}, "in_equilibrium_with": ["O₂ gas at 1000 K and 1 bar", "solid Bi₂O₃ from the Materials Project", "solid Tb₃Bi₅O₁₂ (structure by analogy)"]}, "opposite_growth": {"chemical_potentials_from_elements_at_0_K_eV": {"O": -2.56, "Br": -1.17}, "in_equilibrium_with": ["elemental Bi", "solid BiOBr from the Materials Project", "solid TbOBr (structure by analogy)"], "adds_to_formation_energy_eV": 1.96}}, "structure": {"cell": {"a": 3.886, "c": 9.265}, "sites": [["Tb", "1a", 0, 0, 0], ["Bi", "2h", 0.5, 0.5, 0.2683], ["O", "4i", 0, 0.5, 0.1497], ["Br", "1b", 0, 0, 0.5]], "relaxed_in": "r²SCAN", "starting_structure": "a measured one from the Crystallography Open Database"}, "ground_state": {"method": "r²SCAN", "program": "our DFT code", "energy_above_hull_meV_per_atom": 0, "magnetic_order_without_4f_moments": "none"}, "notes_on_the_results": {"notes": ["Aligned by the mean electrostatic potential, HSE06's valence-band top lies 0.41 eV below r²SCAN's, and its conduction-band bottom 0.13 eV above r²SCAN's, whose gap is 1.74 eV with the supercell's settings. These values leave out spin–orbit coupling, which narrows the ground state's gap by 0.18 eV. The 4f electrons of Tb are held in the core, so any band edge, level or trapping that they would bring is left out. Unless it is said below, a deep level stays put while those edges move, so its depth changes by that edge's shift.", "The formation energies and levels are from single points in our DFT code with r²SCAN, at the same k-point, on the structures that VASP relaxed: the perfect cell's and the defect's at charges of +1, 0 and −1, and also as the trapped hole distorts it. The elements' energies are our DFT code's too, as the chemical potentials are. The structures, the spins, the orbitals that decide which states count and the relaxation that follows a capture are VASP's. So are r²SCAN's own gap and band edges above. Our DFT code holds the 4f electrons of Tb in the core too, with an f projector that was set by agreement with VASP.", "A charge between +1 and −1 may be stable too.", "At a charge of −1, it has 4 Bi at 2.21 to 3.52 Å, 4 O at 2.71 to 3.56 Å, 3 Br at 3.37 to 4.00 Å and 1 Tb at 3.82 Å, where Br had 8 Bi at 3.49 Å, 8 O at 3.78 Å, 4 Br at 3.89 Å and 2 Tb at 4.63 Å (of which 1 Tb is now 5.64 Å away, 4 Bi are now 3.84 to 4.56 Å away, 4 O are now 4.35 to 4.98 Å away and 1 Br is now 4.67 Å away), and lies 1.2 Å off the site. At a charge of +1, it has 1 Br at 1.83 Å, 4 Bi at 2.87 to 2.94 Å and 2 O at 3.21 to 3.30 Å, where Br had 8 Bi at 3.49 Å, 8 O at 3.78 Å, 4 Br at 3.89 Å and 2 Tb at 4.63 Å (of which 2 Tb are now 5.06 to 5.14 Å away, 4 Bi are now 5.02 to 5.06 Å away, 6 O are now 4.31 to 5.25 Å away and 3 Br are now 4.37 to 6.02 Å away), and lies 2.2 Å off the site.", "The following capture's numbers are only for information, and aren't settled, since one of its two states is never stable. At a charge of 0 the defect can capture an electron from the conduction-band bottom, which frees 1.52 eV. The atoms then move, and give 1.00 eV to phonons, so the emission peaks at 0.52 eV. Of that relaxation, 0.32 eV is the correction for the cell's size, mostly for the ions' polarisation beyond it. The motion and its forces are only those within the cell. By the forces that set off that motion, the phonons' mean energy is 29 meV, and so the Huang–Rhys factor is 34. That makes the band 0.41 eV wide at half its height in the cold, and 0.56 eV at 300 K. The two states' parabolas cross 0.07 eV up, which is the classical barrier to capture without light. Any error in HSE06's gap passes into these energies. This capture is at the level (0/−1), 0.75 eV above the valence-band top and 1.52 eV below the conduction-band bottom. That isn't among the levels above, since the state at a charge of 0 didn't come out stable. In that state the hole traps itself. 82% of its orbital is on one O. The O's 2 bonds to Bi, of 2.21 Å, lengthen by 1.02 Å. The angle between those two bonds closes from 99° to 73°.", "With the Fermi level at the valence-band top, the formation energy is 1.79 eV at a charge of 0. By these runs that charge is never stable.", "At a charge of +1 it has moved so far that it is really an interstitial beside a vacancy. Only the nearest neighbours are listed, so longer bonds may be left out.", "With two or more holes, this defect may have a lower structure than the search found, since the atoms around it can then bond or move in more ways than were tried. So the values that this is likeliest to change aren't given, and the others are for the structures that were found.", "The remaining notes are on the crystal's structure and ground state.", "The ground state's band edges weren't searched for again with spin–orbit coupling, so its gap with that may be too wide."]}, "run_times": {"this_property": ["Our DFT code, r²SCAN single point, 2 runs (8 atoms): 11 s (72 k-points) and 13 s (256 k-points) on 4 vCPUs (Intel Xeon).", "Our DFT code, HSE06 single point with band energies (8 atoms, 72 k-points, bands at 2 k-points): 33 s on 16 vCPUs (Intel Xeon).", "Our DFT code, r²SCAN single point with band energies (8 atoms, 128 k-points, bands at 4 k-points): 14 s on 4 vCPUs (Intel Xeon).", "Our DFT code, r²SCAN DFPT Γ-point phonons, permittivity and Born charges with their ground state (8 atoms, 100 k-points, 400-point k-mesh for the field's response in a reduced basis, 1,176-point k-mesh for the sum of the electric susceptibility): 80 s on 16 vCPUs (AMD EPYC).", "pydefect, finite-size charge corrections, 14 runs: 1 to 4 s each on 4 vCPUs (AMD EPYC), summing to 27 s.", "Our DFT code, r²SCAN single point, 5 runs (64 atoms, 1 k-point): from 12 s to 34 s (spin-polarised) on 16 vCPUs (Intel Xeon), summing to 99 s.", "Our DFT code, r²SCAN single point with band energies (8 atoms, 128 k-points, bands at 18 k-points): 6 s on 16 vCPUs (Intel Xeon).", "Its runs, timed or not, include those on the perfect crystal, and any on an element, but not those behind its hull of competing phases."]}}